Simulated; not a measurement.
{"formula": "Cu2MnGaS4", "space_group": "I-42m", "property": "surface energy and work function", "of": {"face": "(0 0 1)", "termination": "half a plane of Cu, with 2 S at 1.28 Å beneath it as cut"}, "method": {"name": "r²SCAN on a slab", "program": "dft", "known_error": "In our r²SCAN tests on four faces of Fe and Ni, work functions were 0.25 to 1.0 eV too low, and Fe's mean surface energy matched measurement; other magnets' are untested."}, "notes": ["The slab was started in the crystal's magnetic order, and no other was tried at the face.", "The surface stress is rough: in our test on one face of a metal, it went from 0.8 to 1.9 N/m with the mesh and the thickness.", "The moments are sizes, for each element's outermost atoms, however deep those lie. Each is within a sphere whose radius is about 0.4 of its atom's shortest bond, so a change in that bond at the face changes the value by that alone.", "The cut leaves half of one plane on each side, and a face that ends in a whole plane can have very different values.", "The cut breaks 14.0 Cu–S (2.28 Å) bonds per nm², for the two new faces together.", "The slab is bare and stoichiometric. A learned potential (PET-OMat) chose its cut and starting positions, from which r²SCAN relaxed it. A reconstruction may have been missed, and no other thickness was tried.", "The remaining notes are on the crystal's structure and ground state.", "Without a U, r²SCAN can turn an insulating sulfide or selenide with moments into a metal, as r²SCAN did GaV₄S₈ in our tests, though most such metals had no gap in HSE06 either.", "r²SCAN can give a metal moments that are too large, or that the real one lacks, and can choose the wrong order."], "caution": "Some of these results are doubtful; see the notes after them.", "structure": {"cell": {"a": 5.346, "c": 10.558}, "sites": [["Cu", "4d", 0, 0.5, 0.25], ["Mn", "2a", 0, 0, 0], ["Ga", "2b", 0, 0, 0.5], ["S", "8i", 0.2438, 0.2438, 0.3714]], "relaxed_in": "r²SCAN", "starting_structure": "a calculated one from the Alexandria database", "slab": {"atoms": 16, "thickness_A": 10.6, "surface_cell": {"a": 5.35, "b": 5.35, "gamma": 90.0}}}, "values": {"surface_energy_J_per_m2": 0.56, "work_function_eV": 5.86, "tensile_surface_stress_averaged_over_directions_N_per_m": -0.3, "outer_atoms_move_out_from_slab_middle_A": {"Cu": -1.17}, "moment_within_spheres_of_topmost_atoms_μB": {"Mn": 3.95}, "their_moment_within_spheres_in_the_crystal_μB": {"Mn": 3.99}}, "ground_state": {"method": "r²SCAN", "program": "dft", "energy_above_hull_meV_per_atom": 8, "magnetic_order": "ferromagnetic"}, "notes_on_the_results": {"notes": ["Relaxing moves Cu atoms by up to 1.2 Å, so the values are of a face that has rearranged, and may no longer end as it was cut.", "The remaining notes are on the crystal's structure and ground state.", "The Mn ions lie on a symmetry axis and, by a rough count from the net moment, may have their d level partly filled. Uniform strains that split it led to no clearly lower state, but no run started from a Jahn–Teller distortion that alternates from ion to ion. So r²SCAN could have missed a gap that needs such a distortion, or an order of the orbitals or charges."]}, "run_times": {"this_property": ["The learned potential PET-OMat, first guess at the structure, which DFT may not use (8 atoms): 12 s on 4 vCPUs (AMD EPYC).", "The learned potential PET-OMat, screening and relaxations of candidate slabs, 3 runs (at most 96 atoms): from 24 s (1 face) to 3.0 min (13 faces) on 16 vCPUs (Intel Xeon), summing to 4.4 min.", "r²SCAN relaxation in a fixed cell, 3 runs (spin-polarised, cell with vacuum): from 32 s (16 atoms, 49 k-points, 4 steps) to 6.5 min (48 atoms, 24 k-points, 7 steps) on 16 vCPUs (Intel Xeon), summing to 8.2 min.", "r²SCAN single point, 6 runs (spin-polarised): from 54 s (8 atoms, 1,458 k-points) to 6.8 min (48 atoms, 54 k-points, cell with vacuum) on 16 vCPUs (Intel Xeon), summing to 14 min.", "Together these used 7.1 vCPU-hours.", "These runs were for 3 cuts of its faces together."]}}